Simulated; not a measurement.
{"formula": "Ni5CuAl2", "space_group": "I4/mmm", "property": "magnetic ground state among collinear orders", "method": {"name": "r²SCAN", "program": "dft", "known_error": "On metals of V to Ni other than oxides and halides in our tests, it told rightly whether a magnet has a net moment or is an antiferromagnet in 82 of 96, made strong magnets' net moments 14% too large on average, and gave moments to 13 of 22 that have no magnetic order. Its competing phases and elements may have used any of our builds. Put on one zero, their energies agreed within 0.13 meV per atom in nine of ten, but about one magnetic run in fifty ended in another state."}, "notes": ["The moments are spins alone, and a site's is that within a sphere whose radius is about 0.4 of its atom's shortest bond.", "A label such as Ni1 counts that element's sites, in the structure's order.", "Moments that are too large can reverse the polarisation's sign, as they do in iron.", "In our tests r²SCAN made most magnetic metals' net moments too large, a few by over half. A weak moment can be several times too large, and even a large one may not be real."], "caution": "Some of these results are doubtful; see the notes after them.", "values": {"magnetic_order": "ferromagnetic", "kind_of_order_is_decided_in_this_method": true, "net_moment_μB_per_formula_unit": 0.74, "magnetisation_T": 0.097, "site_moments_μB": {"Ni1": 0.27, "Ni2": 0.17}, "spin_polarisation_at_fermi_level_percent": -51, "list_of_orders": [{"order": "parallel spins", "energy_meV_per_magnetic_atom": 0}, {"order": "no moments", "energy_meV_per_magnetic_atom": 4.9}]}, "structure": {"cell": {"a": 5.064, "c": 6.911}, "sites": [["Ni", "2a", 0, 0, 0], ["Ni", "8f", 0.25, 0.25, 0.25], ["Cu", "2b", 0, 0, 0.5], ["Al", "4c", 0, 0.5, 0]], "relaxed_in": "r²SCAN", "starting_structure": "a calculated one from the Alexandria database"}, "ground_state": {"method": "r²SCAN", "program": "dft", "energy_above_hull_meV_per_atom": 7}, "notes_on_the_results": {"notes": ["By their coarse meshes of k-points, the list's energies can be several meV off.", "The polarisation is averaged over about 0.1 eV, and is negative since it favours the minority spin.", "DFT often gives a metal weak moments that the real one lacks, so this one's may not be real.", "This is the lowest state found from seven collinear starts. The list's distances and energies, per Ni, are from rougher runs with fewer k-points, on the structure relaxed from parallel spins. With the full k-points, and relaxed only where that promised a gain, the best other state lies 4.3 meV per Ni higher."]}}